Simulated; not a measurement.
{"material": "amorphous Al₁O₁.₂₉N₀.₁₄ on GaN", "family": "amorphous insulators on GaN and silicon carbide", "design": {"channel": "GaN", "host": "Al", "guest": null, "share": 0.4, "nitrogen": 0.1}, "what": "one periodic stack of amorphous Al₁O₁.₂₉N₀.₁₄ and GaN(0001), with two interfaces", "formula": "Al55Ga120H18N129O78", "method": "Quenched from the melt with the learned potential PET-MAD, and partly relaxed in r²SCAN with the channel's inner planes held. The barriers use this stack's line-up, HSE06 edges for the channel, and dielectric-dependent PBE0 edges for the vibrating glass. The channel is two mirrored halves, whose backs are capped with hydrogen and face each other across a gap.", "check_against_measurements": {"summary": "Barriers for holes were compared with 18 photoemission values from three groups, mostly of simple oxides on GaN. A change of insulator within one group's values was 0.63 eV off, against 1.03 eV for predicting no change, but among the metal oxides alone it was hardly better than predicting no change. Barriers for electrons failed the same check (1.6 eV off, no better than no change), and oxynitrides, the interface's own dipole and the other properties are unchecked.", "properties": {"barrier for holes": {"bar": "missed, with an error in a change of 0.63 eV, where 0.5 was allowed and predicting no change gives 1.03", "least_change_taken_as_resolved": "0.65 eV"}}, "failed": {"barrier for electrons": "an error in a change of 1.63 eV, against a bar of 0.50 and 1.60 for predicting no change"}}, "known_limit": "Against 12 measured cases on GaN and SiC, ten of this method's conduction edges were within about 0.8 eV, as often high as low. MgO's was about 3 eV too low, and that of an oxide of Al and Ti 1.5 eV too high. So a change in the barrier for electrons between insulators was no better than predicting none.", "caveats": ["By our own rule, a cell is partly crystallised if its cations' strongest Bragg peak is over half a perfect crystal's. Glassy ones have 0.15 to 0.4 of it, and some lie between.", "The hybrid's gaps of these glasses can miss those of real films by about 2 eV either way. Silica's is 9.9 eV against a measured 8.9 (Afanas'ev and Stesmans, 2000), and MgO's barriers on GaN are 2.3 eV for holes and 0.1 for electrons, against a measured 1.2 and 2.8 (Supardan and colleagues, 2019)."], "against_photoemission": "This very pair wasn't compared. In the check's Al₂O₃ on GaN, the insulator's conduction edge over the channel's valence edge is 0.13 eV above the median of 3 series of measurements (whose values span 0.8 eV), and the barrier for holes is within 0.1 eV of the median of 2 series of measurements (whose values span 0.8 eV). Nitrogen moves the valence edge, and this design may miss by another amount.", "quench_ps": 14.1, "partly_crystallised": false, "strongest_bragg_peak_of_the_cations": 0.317, "barriers_ev": {"electrons": 1.788, "holes": 1.539}, "r2scan_gap_at_one_k_point_ev": 1.747, "largest_force_left_ev_angstrom": 0.122, "structure_from_learned_potential": {"lattice_angstrom": [[9.567, 5.524, 0.0], [-9.567, 5.524, 0.0], [0.0, 0.0, 45.646]], "sites_fractional": [["Ga", 0.0008, 0.5087, 0.6138], ["Ga", 0.1693, 0.8396, 0.6149], ["Ga", 0.0033, 0.0047, 0.615], ["Ga", 0.1686, 0.3383, 0.6149], ["Ga", 0.3315, 0.6732, 0.6143], ["Ga", 0.3352, 0.1698, 0.612], ["Ga", 0.5018, 0.5011, 0.6172], ["Ga", 0.6657, 0.8357, 0.6144], ["Ga", 0.5071, 0.0123, 0.6127], ["Ga", 0.6744, 0.3387, 0.6158], ["Ga", 0.8356, 0.6738, 0.6113], ["Ga", 0.8376, 0.1727, 0.6159], ["N", 0.1681, 0.6734, 0.5999], ["N", 0.3354, 0.003, 0.5998], ["N", 0.167, 0.1717, 0.5997], ["N", 0.3361, 0.5058, 0.6021], ["N", 0.5018, 0.8393, 0.6011], ["N", 0.506, 0.3374, 0.6015], ["N", 0.6629, 0.6682, 0.6006], ["N", 0.8335, 0.0032, 0.6015], ["N", 0.6769, 0.1765, 0.5996], ["N", 0.8341, 0.5057, 0.5995], ["N", 0.0048, 0.8404, 0.5998], ["N", 0.0033, 0.3407, 0.6015], ["Ga", 0.1669, 0.6676, 0.5575], ["Ga", 0.3331, 0.9997, 0.5573], ["Ga", 0.1661, 0.1671, 0.5575], ["Ga", 0.3338, 0.5005, 0.5585], ["Ga", 0.5004, 0.8341, 0.5579], ["Ga", 0.5019, 0.3346, 0.5583], ["Ga", 0.6651, 0.6662, 0.5578], ["Ga", 0.8334, 0.0006, 0.5582], ["Ga", 0.6689, 0.1687, 0.5575], ["Ga", 0.8331, 0.4999, 0.5573], ["Ga", 0.0016, 0.8349, 0.5574], ["Ga", 0.0004, 0.3341, 0.5583], ["N", 0.0, 0.5, 0.5438], ["N", 0.1667, 0.8333, 0.5438], ["N", 0.0, 0.0, 0.5438], ["N", 0.1667, 0.3333, 0.5438], ["N", 0.3333, 0.6667, 0.5438], ["N", 0.3333, 0.1667, 0.5438], ["N", 0.5, 0.5, 0.5438], ["N", 0.6667, 0.8333, 0.5438], ["N", 0.5, 0.0, 0.5438], ["N", 0.6667, 0.3333, 0.5438], ["N", 0.8333, 0.6667, 0.5438], ["N", 0.8333, 0.1667, 0.5438], ["Ga", 0.0, 0.5, 0.5009], ["Ga", 0.1667, 0.8333, 0.5009], ["Ga", 0.0, 0.0, 0.5009], ["Ga", 0.1667, 0.3333, 0.5009], ["Ga", 0.3333, 0.6667, 0.5009], ["Ga", 0.3333, 0.1667, 0.5009], ["Ga", 0.5, 0.5, 0.5009], ["Ga", 0.6667, 0.8333, 0.5009], ["Ga", 0.5, 0.0, 0.5009], ["Ga", 0.6667, 0.3333, 0.5009], ["Ga", 0.8333, 0.6667, 0.5009], ["Ga", 0.8333, 0.1667, 0.5009], ["N", 0.1667, 0.6667, 0.4869], ["N", 0.3333, 1.0, 0.4869], ["N", 0.1667, 0.1667, 0.4869], ["N", 0.3333, 0.5, 0.4869], ["N", 0.5, 0.8333, 0.4869], ["N", 0.5, 0.3333, 0.4869], ["N", 0.6667, 0.6667, 0.4869], ["N", 0.8333, 1.0, 0.4869], ["N", 0.6667, 0.1667, 0.4869], ["N", 0.8333, 0.5, 0.4869], ["N", 0.0, 0.8333, 0.4869], ["N", 1.0, 0.3333, 0.4869], ["Ga", 0.1667, 0.6667, 0.444], ["Ga", 0.3333, 1.0, 0.444], ["Ga", 0.1667, 0.1667, 0.444], ["Ga", 0.3333, 0.5, 0.444], ["Ga", 0.5, 0.8333, 0.444], ["Ga", 0.5, 0.3333, 0.444], ["Ga", 0.6667, 0.6667, 0.444], ["Ga", 0.8333, 1.0, 0.444], ["Ga", 0.6667, 0.1667, 0.444], ["Ga", 0.8333, 0.5, 0.444], ["Ga", 0.0, 0.8333, 0.444], ["Ga", 1.0, 0.3333, 0.444], ["N", 0.0, 0.5, 0.43], ["N", 0.1667, 0.8333, 0.43], ["N", 0.0, 0.0, 0.43], ["N", 0.1667, 0.3333, 0.43], ["N", 0.3333, 0.6667, 0.43], ["N", 0.3333, 0.1667, 0.43], ["N", 0.5, 0.5, 0.43], ["N", 0.6667, 0.8333, 0.43], ["N", 0.5, 0.0, 0.43], ["N", 0.6667, 0.3333, 0.43], ["N", 0.8333, 0.6667, 0.43], ["N", 0.8333, 0.1667, 0.43], ["Ga", 0.0, 0.5, 0.3871], ["Ga", 0.1667, 0.8333, 0.3871], ["Ga", 0.0, 0.0, 0.3871], ["Ga", 0.1667, 0.3333, 0.3871], ["Ga", 0.3333, 0.6667, 0.3871], ["Ga", 0.3333, 0.1667, 0.3871], ["Ga", 0.5, 0.5, 0.3871], ["Ga", 0.6667, 0.8333, 0.3871], ["Ga", 0.5, 0.0, 0.3871], ["Ga", 0.6667, 0.3333, 0.3871], ["Ga", 0.8333, 0.6667, 0.3871], ["Ga", 0.8333, 0.1667, 0.3871], ["N", 0.1667, 0.6667, 0.3731], ["N", 0.3333, 1.0, 0.3731], ["N", 0.1667, 0.1667, 0.3731], ["N", 0.3333, 0.5, 0.3731], ["N", 0.5, 0.8333, 0.3731], ["N", 0.5, 0.3333, 0.3731], ["N", 0.6667, 0.6667, 0.3731], ["N", 0.8333, 1.0, 0.3731], ["N", 0.6667, 0.1667, 0.3731], ["N", 0.8333, 0.5, 0.3731], ["N", 0.0, 0.8333, 0.3731], ["N", 1.0, 0.3333, 0.3731], ["H", 0.3333, 1.0, 0.3507], ["H", 0.1667, 0.1667, 0.3507], ["H", 0.3333, 0.5, 0.3507], ["H", 0.5, 0.8333, 0.3507], ["H", 0.6667, 0.6667, 0.3507], ["H", 0.6667, 0.1667, 0.3507], ["H", 0.8333, 0.5, 0.3507], ["H", 0.0, 0.8333, 0.3507], ["H", 1.0, 0.3333, 0.3507], ["Ga", 0.0014, 0.5044, 0.9999], ["Ga", 0.1651, 0.8423, 0.9965], ["Ga", 0.0026, 0.007, 0.9997], ["Ga", 0.169, 0.3382, 0.0033], ["Ga", 0.3297, 0.6642, 0.9975], ["Ga", 0.3426, 0.1672, 0.001], ["Ga", 0.4926, 0.4962, 0.0031], ["Ga", 0.664, 0.8277, 0.9997], ["Ga", 0.4996, 0.9935, 0.0019], ["Ga", 0.6616, 0.3267, 0.9999], ["Ga", 0.8282, 0.662, 0.9987], ["Ga", 0.832, 0.1718, 0.0018], ["N", 0.1669, 0.6748, 0.0126], ["N", 0.3333, 0.997, 0.0144], ["N", 0.1734, 0.1695, 0.0145], ["N", 0.3314, 0.5039, 0.0161], ["N", 0.499, 0.8273, 0.0143], ["N", 0.5022, 0.3339, 0.0151], ["N", 0.6658, 0.6639, 0.0142], ["N", 0.8311, 0.0003, 0.0125], ["N", 0.6639, 0.163, 0.0153], ["N", 0.8295, 0.4965, 0.0129], ["N", 0.9941, 0.8335, 0.0122], ["N", 0.9998, 0.3371, 0.0153], ["Ga", 0.1678, 0.6688, 0.0557], ["Ga", 0.3327, 0.9985, 0.0569], ["Ga", 0.1681, 0.1669, 0.0572], ["Ga", 0.3332, 0.5015, 0.0579], ["Ga", 0.4994, 0.8316, 0.0567], ["Ga", 0.5005, 0.333, 0.0575], ["Ga", 0.6675, 0.667, 0.0569], ["Ga", 0.8328, 0.9995, 0.0564], ["Ga", 0.6662, 0.1663, 0.0575], ["Ga", 0.8329, 0.4995, 0.0563], ["Ga", 0.9996, 0.833, 0.0558], ["Ga", 0.9998, 0.3344, 0.0576], ["N", 0.0, 0.5, 0.0709], ["N", 0.1667, 0.8333, 0.0709], ["N", 0.0, 0.0, 0.0709], ["N", 0.1667, 0.3333, 0.0709], ["N", 0.3333, 0.6667, 0.0709], ["N", 0.3333, 0.1667, 0.0709], ["N", 0.5, 0.5, 0.0709], ["N", 0.6667, 0.8333, 0.0709], ["N", 0.5, 0.0, 0.0709], ["N", 0.6667, 0.3333, 0.0709], ["N", 0.8333, 0.6667, 0.0709], ["N", 0.8333, 0.1667, 0.0709], ["Ga", 0.0, 0.5, 0.1138], ["Ga", 0.1667, 0.8333, 0.1138], ["Ga", 0.0, 0.0, 0.1138], ["Ga", 0.1667, 0.3333, 0.1138], ["Ga", 0.3333, 0.6667, 0.1138], ["Ga", 0.3333, 0.1667, 0.1138], ["Ga", 0.5, 0.5, 0.1138], ["Ga", 0.6667, 0.8333, 0.1138], ["Ga", 0.5, 0.0, 0.1138], ["Ga", 0.6667, 0.3333, 0.1138], ["Ga", 0.8333, 0.6667, 0.1138], ["Ga", 0.8333, 0.1667, 0.1138], ["N", 0.1667, 0.6667, 0.1278], ["N", 0.3333, 1.0, 0.1278], ["N", 0.1667, 0.1667, 0.1278], ["N", 0.3333, 0.5, 0.1278], ["N", 0.5, 0.8333, 0.1278], ["N", 0.5, 0.3333, 0.1278], ["N", 0.6667, 0.6667, 0.1278], ["N", 0.8333, 1.0, 0.1278], ["N", 0.6667, 0.1667, 0.1278], ["N", 0.8333, 0.5, 0.1278], ["N", 0.0, 0.8333, 0.1278], ["N", 1.0, 0.3333, 0.1278], ["Ga", 0.1667, 0.6667, 0.1707], ["Ga", 0.3333, 1.0, 0.1707], ["Ga", 0.1667, 0.1667, 0.1707], ["Ga", 0.3333, 0.5, 0.1707], ["Ga", 0.5, 0.8333, 0.1707], ["Ga", 0.5, 0.3333, 0.1707], ["Ga", 0.6667, 0.6667, 0.1707], ["Ga", 0.8333, 1.0, 0.1707], ["Ga", 0.6667, 0.1667, 0.1707], ["Ga", 0.8333, 0.5, 0.1707], ["Ga", 0.0, 0.8333, 0.1707], ["Ga", 1.0, 0.3333, 0.1707], ["N", 0.0, 0.5, 0.1847], ["N", 0.1667, 0.8333, 0.1847], ["N", 0.0, 0.0, 0.1847], ["N", 0.1667, 0.3333, 0.1847], ["N", 0.3333, 0.6667, 0.1847], ["N", 0.3333, 0.1667, 0.1847], ["N", 0.5, 0.5, 0.1847], ["N", 0.6667, 0.8333, 0.1847], ["N", 0.5, 0.0, 0.1847], ["N", 0.6667, 0.3333, 0.1847], ["N", 0.8333, 0.6667, 0.1847], ["N", 0.8333, 0.1667, 0.1847], ["Ga", 0.0, 0.5, 0.2276], ["Ga", 0.1667, 0.8333, 0.2276], ["Ga", 0.0, 0.0, 0.2276], ["Ga", 0.1667, 0.3333, 0.2276], ["Ga", 0.3333, 0.6667, 0.2276], ["Ga", 0.3333, 0.1667, 0.2276], ["Ga", 0.5, 0.5, 0.2276], ["Ga", 0.6667, 0.8333, 0.2276], ["Ga", 0.5, 0.0, 0.2276], ["Ga", 0.6667, 0.3333, 0.2276], ["Ga", 0.8333, 0.6667, 0.2276], ["Ga", 0.8333, 0.1667, 0.2276], ["N", 0.1667, 0.6667, 0.2416], ["N", 0.3333, 1.0, 0.2416], ["N", 0.1667, 0.1667, 0.2416], ["N", 0.3333, 0.5, 0.2416], ["N", 0.5, 0.8333, 0.2416], ["N", 0.5, 0.3333, 0.2416], ["N", 0.6667, 0.6667, 0.2416], ["N", 0.8333, 1.0, 0.2416], ["N", 0.6667, 0.1667, 0.2416], ["N", 0.8333, 0.5, 0.2416], ["N", 0.0, 0.8333, 0.2416], ["N", 1.0, 0.3333, 0.2416], ["H", 0.3333, 1.0, 0.264], ["H", 0.1667, 0.1667, 0.264], ["H", 0.3333, 0.5, 0.264], ["H", 0.5, 0.8333, 0.264], ["H", 0.6667, 0.6667, 0.264], ["H", 0.6667, 0.1667, 0.264], ["H", 0.8333, 0.5, 0.264], ["H", 0.0, 0.8333, 0.264], ["H", 1.0, 0.3333, 0.264], ["Al", 0.6007, 0.7532, 0.7547], ["Al", 0.3145, 0.4462, 0.7971], ["O", 0.1976, 0.4819, 0.9127], ["O", 0.639, 0.6491, 0.8578], ["Al", 0.8689, 0.6194, 0.7894], ["Al", 0.3051, 0.581, 0.7229], ["O", 0.6365, 0.6366, 0.7355], ["O", 0.7007, 0.0538, 0.8023], ["O", 0.9529, 0.8026, 0.7916], ["Al", 0.3411, 0.7902, 0.7708], ["O", 0.2612, 0.2714, 0.9238], ["Al", 0.5576, 0.9752, 0.8246], ["O", 0.9393, 0.5102, 0.8061], ["O", 0.6458, 0.3344, 0.7577], ["O", 0.9322, 0.0349, 0.8167], ["O", 0.6198, 0.1363, 0.7051], ["Al", 0.3625, 0.0104, 0.8749], ["Al", 0.5031, 0.243, 0.8468], ["Al", 0.5083, 0.4942, 0.8783], ["O", 0.4473, 0.6197, 0.6984], ["O", 0.8614, 0.1861, 0.6573], ["O", 0.1596, 0.6882, 0.7664], ["O", 0.7945, 0.8781, 0.8932], ["Al", 0.3222, 0.4552, 0.9382], ["Al", 0.2005, 0.4591, 0.874], ["O", 0.6575, 0.8141, 0.6572], ["Al", 0.0761, 0.9564, 0.7685], ["Al", 0.1644, 0.5954, 0.9364], ["O", 0.3187, 0.0243, 0.6986], ["O", 0.0062, 0.5364, 0.9597], ["O", 0.7595, 0.0575, 0.8708], ["O", 0.8499, 0.8499, 0.7072], ["O", 0.8614, 0.216, 0.9615], ["Al", 0.8074, 0.4083, 0.741], ["Al", 0.849, 0.5484, 0.6719], ["Al", 0.2596, 0.2651, 0.7297], ["Al", 0.9096, 0.0633, 0.8873], ["O", 0.3644, 0.1534, 0.9605], ["N", 0.6928, 0.9421, 0.7443], ["Al", 0.0156, 0.2198, 0.9471], ["O", 0.6337, 0.7856, 0.9587], ["Al", 0.7955, 0.981, 0.7875], ["Al", 0.786, 0.4646, 0.8817], ["Al", 0.8104, 0.6732, 0.7226], ["Al", 0.2972, 0.0125, 0.7368], ["O", 0.9547, 0.5677, 0.8632], ["O", 0.4142, 0.6941, 0.7529], ["O", 0.9814, 0.6865, 0.6968], ["O", 0.516, 0.5626, 0.9131], ["Al", 0.8645, 0.0026, 0.7275], ["O", 0.0388, 0.0805, 0.9612], ["O", 0.1806, 0.8561, 0.6565], ["Al", 0.2266, 0.191, 0.888], ["Al", 0.5637, 0.3921, 0.7811], ["O", 0.6874, 0.5475, 0.8014], ["O", 0.4409, 0.5846, 0.8187], ["O", 0.0679, 0.1259, 0.8661], ["Al", 0.3772, 0.6985, 0.8335], ["Al", 0.1791, 0.016, 0.673], ["O", 0.4143, 0.9533, 0.7499], ["O", 0.4002, 0.8314, 0.8066], ["N", 0.0984, 0.6952, 0.9149], ["Al", 0.7722, 0.2758, 0.9381], ["O", 0.6793, 0.7886, 0.7913], ["N", 0.332, 0.6592, 0.956], ["O", 0.167, 0.3153, 0.6561], ["O", 0.3679, 0.0007, 0.9139], ["N", 0.2298, 0.6185, 0.8571], ["Al", 0.0241, 0.3766, 0.7201], ["Al", 0.6363, 0.8767, 0.8808], ["O", 0.1515, 0.9006, 0.9584], ["O", 0.1976, 0.3924, 0.7294], ["O", 0.9548, 0.3877, 0.7549], ["O", 0.1693, 0.1586, 0.6962], ["Al", 0.5722, 0.9894, 0.7294], ["O", 0.3217, 0.3936, 0.8711], ["O", 0.5465, 0.8319, 0.8469], ["Al", 0.6262, 0.6249, 0.9451], ["N", 0.5239, 0.0843, 0.8518], ["O", 0.1645, 0.3646, 0.9632], ["O", 0.7818, 0.323, 0.8589], ["O", 0.1422, 0.019, 0.9097], ["O", 0.4747, 0.4662, 0.6572], ["Al", 0.321, 0.3088, 0.671], ["O", 0.4672, 0.2624, 0.8098], ["Al", 0.0035, 0.9168, 0.823], ["O", 0.4077, 0.3569, 0.7069], ["O", 0.6395, 0.2712, 0.9608], ["Al", 0.1824, 0.8841, 0.9199], ["Al", 0.147, 0.6842, 0.6741], ["Al", 0.9133, 0.5991, 0.9323], ["Al", 0.4645, 0.0255, 0.6833], ["Al", 0.5451, 0.5259, 0.6996], ["O", 0.8621, 0.374, 0.7047], ["O", 0.7931, 0.6338, 0.9571], ["O", 0.7326, 0.366, 0.6553], ["O", 0.8297, 0.6849, 0.6515], ["O", 0.1674, 0.0144, 0.8055], ["O", 0.3454, 0.162, 0.8673], ["N", 0.158, 0.601, 0.7101], ["O", 0.0049, 0.5571, 0.6527], ["Al", 0.6815, 0.1586, 0.8756], ["Al", 0.8333, 0.8338, 0.6682], ["O", 0.2103, 0.2741, 0.8115], ["O", 0.0419, 0.3428, 0.8474], ["O", 0.925, 0.8026, 0.85], ["O", 0.946, 0.1738, 0.7095], ["O", 0.9461, 0.0068, 0.7608], ["Al", 0.292, 0.1867, 0.7945], ["Al", 0.0553, 0.2, 0.8326], ["O", 0.3256, 0.7047, 0.6545], ["O", 0.9612, 0.1947, 0.9119], ["N", 0.2537, 0.133, 0.7554], ["O", 0.1991, 0.5027, 0.7934], ["Al", 0.0659, 0.6882, 0.7322], ["Al", 0.0178, 0.165, 0.6738], ["Al", 0.4854, 0.7588, 0.6744], ["O", 0.3129, 0.1622, 0.6521], ["O", 0.6402, 0.1632, 0.913], ["Al", 0.4923, 0.1114, 0.9414], ["O", 0.4763, 0.8805, 0.6977], ["O", 0.5211, 0.8463, 0.9076], ["O", 0.5451, 0.0702, 0.6505], ["O", 0.8366, 0.4256, 0.9165], ["Al", 0.1965, 0.1015, 0.9445], ["O", 0.7118, 0.5388, 0.6961], ["O", 0.2076, 0.8668, 0.8674], ["Al", 0.9471, 0.4344, 0.8412], ["Al", 0.1288, 0.6906, 0.8742], ["Al", 0.6256, 0.6564, 0.8186], ["O", 0.1233, 0.8717, 0.7403], ["Al", 0.807, 0.7418, 0.877], ["O", 0.8053, 0.6202, 0.9011], ["Al", 0.0637, 0.5159, 0.7807], ["Al", 0.4944, 0.8183, 0.9443], ["N", 0.9957, 0.9956, 0.6569], ["O", 0.4743, 0.4892, 0.9632], ["Al", 0.7535, 0.2418, 0.6777], ["N", 0.8839, 0.5983, 0.7494], ["O", 0.5065, 0.9756, 0.9611], ["O", 0.4107, 0.4032, 0.7725], ["O", 0.5978, 0.3976, 0.8693]]}, "structure_after_r2scan": {"lattice_angstrom": [[9.567, 5.524, 0.0], [-9.567, 5.524, 0.0], [0.0, 0.0, 45.646]], "sites_fractional": [["Ga", 0.9988, 0.5051, 0.614], ["Ga", 0.1674, 0.8356, 0.6152], ["Ga", 0.0011, 0.0009, 0.6153], ["Ga", 0.1664, 0.3344, 0.6153], ["Ga", 0.3294, 0.6697, 0.6145], ["Ga", 0.3331, 0.166, 0.6124], ["Ga", 0.4993, 0.4971, 0.6174], ["Ga", 0.6635, 0.832, 0.6147], ["Ga", 0.5049, 0.0088, 0.6129], ["Ga", 0.6722, 0.3347, 0.616], ["Ga", 0.8337, 0.6698, 0.6116], ["Ga", 0.8351, 0.1687, 0.6161], ["N", 0.1662, 0.6701, 0.6], ["N", 0.3334, 0.9997, 0.6], ["N", 0.1653, 0.1685, 0.5999], ["N", 0.3339, 0.5023, 0.6022], ["N", 0.5002, 0.8361, 0.6012], ["N", 0.5039, 0.3338, 0.6016], ["N", 0.661, 0.6647, 0.6008], ["N", 0.8313, 0.9995, 0.6016], ["N", 0.6749, 0.173, 0.5997], ["N", 0.8322, 0.5021, 0.5996], ["N", 0.0031, 0.8367, 0.5999], ["N", 0.0013, 0.337, 0.6017], ["Ga", 0.1666, 0.6675, 0.5577], ["Ga", 0.3329, 0.9995, 0.5575], ["Ga", 0.166, 0.1669, 0.5577], ["Ga", 0.3337, 0.5003, 0.5587], ["Ga", 0.5003, 0.8339, 0.558], ["Ga", 0.5018, 0.3344, 0.5584], ["Ga", 0.665, 0.666, 0.5579], ["Ga", 0.8333, 0.0005, 0.5584], ["Ga", 0.6688, 0.1686, 0.5576], ["Ga", 0.8329, 0.4997, 0.5575], ["Ga", 0.0014, 0.8346, 0.5576], ["Ga", 0.0002, 0.3338, 0.5584], ["N", 0.0, 0.5, 0.5438], ["N", 0.1667, 0.8333, 0.5438], ["N", 0.0, 0.0, 0.5438], ["N", 0.1667, 0.3333, 0.5438], ["N", 0.3333, 0.6667, 0.5438], ["N", 0.3333, 0.1667, 0.5438], ["N", 0.5, 0.5, 0.5438], ["N", 0.6667, 0.8333, 0.5438], ["N", 0.5, 0.0, 0.5438], ["N", 0.6667, 0.3333, 0.5438], ["N", 0.8333, 0.6667, 0.5438], ["N", 0.8333, 0.1667, 0.5438], ["Ga", 0.0, 0.5, 0.5009], ["Ga", 0.1667, 0.8333, 0.5009], ["Ga", 0.0, 0.0, 0.5009], ["Ga", 0.1667, 0.3333, 0.5009], ["Ga", 0.3333, 0.6667, 0.5009], ["Ga", 0.3333, 0.1667, 0.5009], ["Ga", 0.5, 0.5, 0.5009], ["Ga", 0.6667, 0.8333, 0.5009], ["Ga", 0.5, 0.0, 0.5009], ["Ga", 0.6667, 0.3333, 0.5009], ["Ga", 0.8333, 0.6667, 0.5009], ["Ga", 0.8333, 0.1667, 0.5009], ["N", 0.1667, 0.6667, 0.4869], ["N", 0.3333, 1.0, 0.4869], ["N", 0.1667, 0.1667, 0.4869], ["N", 0.3333, 0.5, 0.4869], ["N", 0.5, 0.8333, 0.4869], ["N", 0.5, 0.3333, 0.4869], ["N", 0.6667, 0.6667, 0.4869], ["N", 0.8333, 1.0, 0.4869], ["N", 0.6667, 0.1667, 0.4869], ["N", 0.8333, 0.5, 0.4869], ["N", 0.0, 0.8333, 0.4869], ["N", 1.0, 0.3333, 0.4869], ["Ga", 0.1667, 0.6667, 0.444], ["Ga", 0.3333, 1.0, 0.444], ["Ga", 0.1667, 0.1667, 0.444], ["Ga", 0.3333, 0.5, 0.444], ["Ga", 0.5, 0.8333, 0.444], ["Ga", 0.5, 0.3333, 0.444], ["Ga", 0.6667, 0.6667, 0.444], ["Ga", 0.8333, 1.0, 0.444], ["Ga", 0.6667, 0.1667, 0.444], ["Ga", 0.8333, 0.5, 0.444], ["Ga", 0.0, 0.8333, 0.444], ["Ga", 1.0, 0.3333, 0.444], ["N", 0.0, 0.5, 0.43], ["N", 0.1667, 0.8333, 0.43], ["N", 0.0, 0.0, 0.43], ["N", 0.1667, 0.3333, 0.43], ["N", 0.3333, 0.6667, 0.43], ["N", 0.3333, 0.1667, 0.43], ["N", 0.5, 0.5, 0.43], ["N", 0.6667, 0.8333, 0.43], ["N", 0.5, 0.0, 0.43], ["N", 0.6667, 0.3333, 0.43], ["N", 0.8333, 0.6667, 0.43], ["N", 0.8333, 0.1667, 0.43], ["Ga", 0.0, 0.5, 0.3871], ["Ga", 0.1667, 0.8333, 0.3871], ["Ga", 0.0, 0.0, 0.3871], ["Ga", 0.1667, 0.3333, 0.3871], ["Ga", 0.3333, 0.6667, 0.3871], ["Ga", 0.3333, 0.1667, 0.3871], ["Ga", 0.5, 0.5, 0.3871], ["Ga", 0.6667, 0.8333, 0.3871], ["Ga", 0.5, 0.0, 0.3871], ["Ga", 0.6667, 0.3333, 0.3871], ["Ga", 0.8333, 0.6667, 0.3871], ["Ga", 0.8333, 0.1667, 0.3871], ["N", 0.1667, 0.6667, 0.3731], ["N", 0.3333, 1.0, 0.3731], ["N", 0.1667, 0.1667, 0.3731], ["N", 0.3333, 0.5, 0.3731], ["N", 0.5, 0.8333, 0.3731], ["N", 0.5, 0.3333, 0.3731], ["N", 0.6667, 0.6667, 0.3731], ["N", 0.8333, 1.0, 0.3731], ["N", 0.6667, 0.1667, 0.3731], ["N", 0.8333, 0.5, 0.3731], ["N", 0.0, 0.8333, 0.3731], ["N", 1.0, 0.3333, 0.3731], ["H", 0.3333, 1.0, 0.3507], ["H", 0.1667, 0.1667, 0.3507], ["H", 0.3333, 0.5, 0.3507], ["H", 0.5, 0.8333, 0.3507], ["H", 0.6667, 0.6667, 0.3507], ["H", 0.6667, 0.1667, 0.3507], ["H", 0.8333, 0.5, 0.3507], ["H", 0.0, 0.8333, 0.3507], ["H", 1.0, 0.3333, 0.3507], ["Ga", 0.0014, 0.5023, 0.9996], ["Ga", 0.1655, 0.8403, 0.9963], ["Ga", 0.003, 0.005, 0.9996], ["Ga", 0.169, 0.3363, 0.0029], ["Ga", 0.3292, 0.6619, 0.9974], ["Ga", 0.3426, 0.165, 0.0007], ["Ga", 0.4924, 0.4939, 0.0027], ["Ga", 0.6636, 0.8251, 0.9994], ["Ga", 0.4998, 0.9912, 0.0016], ["Ga", 0.6621, 0.3243, 0.9995], ["Ga", 0.8282, 0.6595, 0.9984], ["Ga", 0.8321, 0.1698, 0.0015], ["N", 0.1666, 0.6727, 0.0126], ["N", 0.334, 0.9954, 0.0143], ["N", 0.1739, 0.1679, 0.0143], ["N", 0.3316, 0.5017, 0.0159], ["N", 0.4991, 0.8252, 0.0142], ["N", 0.5026, 0.3317, 0.0148], ["N", 0.6658, 0.6617, 0.0141], ["N", 0.8312, 0.9982, 0.0123], ["N", 0.664, 0.1609, 0.0151], ["N", 0.8296, 0.4942, 0.0129], ["N", 0.9943, 0.8315, 0.0121], ["N", 0.9999, 0.3352, 0.0152], ["Ga", 0.1676, 0.6687, 0.0556], ["Ga", 0.3327, 0.9985, 0.0567], ["Ga", 0.1681, 0.1669, 0.057], ["Ga", 0.3331, 0.5014, 0.0576], ["Ga", 0.4994, 0.8315, 0.0566], ["Ga", 0.5005, 0.3329, 0.0572], ["Ga", 0.6674, 0.6667, 0.0567], ["Ga", 0.8328, 0.9995, 0.0562], ["Ga", 0.6661, 0.1661, 0.0573], ["Ga", 0.8329, 0.4994, 0.0562], ["Ga", 0.9996, 0.8328, 0.0557], ["Ga", 0.0, 0.3345, 0.0574], ["N", 0.0, 0.5, 0.0709], ["N", 0.1667, 0.8333, 0.0709], ["N", 0.0, 0.0, 0.0709], ["N", 0.1667, 0.3333, 0.0709], ["N", 0.3333, 0.6667, 0.0709], ["N", 0.3333, 0.1667, 0.0709], ["N", 0.5, 0.5, 0.0709], ["N", 0.6667, 0.8333, 0.0709], ["N", 0.5, 0.0, 0.0709], ["N", 0.6667, 0.3333, 0.0709], ["N", 0.8333, 0.6667, 0.0709], ["N", 0.8333, 0.1667, 0.0709], ["Ga", 0.0, 0.5, 0.1138], ["Ga", 0.1667, 0.8333, 0.1138], ["Ga", 0.0, 0.0, 0.1138], ["Ga", 0.1667, 0.3333, 0.1138], ["Ga", 0.3333, 0.6667, 0.1138], ["Ga", 0.3333, 0.1667, 0.1138], ["Ga", 0.5, 0.5, 0.1138], ["Ga", 0.6667, 0.8333, 0.1138], ["Ga", 0.5, 0.0, 0.1138], ["Ga", 0.6667, 0.3333, 0.1138], ["Ga", 0.8333, 0.6667, 0.1138], ["Ga", 0.8333, 0.1667, 0.1138], ["N", 0.1667, 0.6667, 0.1278], ["N", 0.3333, 1.0, 0.1278], ["N", 0.1667, 0.1667, 0.1278], ["N", 0.3333, 0.5, 0.1278], ["N", 0.5, 0.8333, 0.1278], ["N", 0.5, 0.3333, 0.1278], ["N", 0.6667, 0.6667, 0.1278], ["N", 0.8333, 1.0, 0.1278], ["N", 0.6667, 0.1667, 0.1278], ["N", 0.8333, 0.5, 0.1278], ["N", 0.0, 0.8333, 0.1278], ["N", 1.0, 0.3333, 0.1278], ["Ga", 0.1667, 0.6667, 0.1707], ["Ga", 0.3333, 1.0, 0.1707], ["Ga", 0.1667, 0.1667, 0.1707], ["Ga", 0.3333, 0.5, 0.1707], ["Ga", 0.5, 0.8333, 0.1707], ["Ga", 0.5, 0.3333, 0.1707], ["Ga", 0.6667, 0.6667, 0.1707], ["Ga", 0.8333, 1.0, 0.1707], ["Ga", 0.6667, 0.1667, 0.1707], ["Ga", 0.8333, 0.5, 0.1707], ["Ga", 0.0, 0.8333, 0.1707], ["Ga", 1.0, 0.3333, 0.1707], ["N", 0.0, 0.5, 0.1847], ["N", 0.1667, 0.8333, 0.1847], ["N", 0.0, 0.0, 0.1847], ["N", 0.1667, 0.3333, 0.1847], ["N", 0.3333, 0.6667, 0.1847], ["N", 0.3333, 0.1667, 0.1847], ["N", 0.5, 0.5, 0.1847], ["N", 0.6667, 0.8333, 0.1847], ["N", 0.5, 0.0, 0.1847], ["N", 0.6667, 0.3333, 0.1847], ["N", 0.8333, 0.6667, 0.1847], ["N", 0.8333, 0.1667, 0.1847], ["Ga", 0.0, 0.5, 0.2276], ["Ga", 0.1667, 0.8333, 0.2276], ["Ga", 0.0, 0.0, 0.2276], ["Ga", 0.1667, 0.3333, 0.2276], ["Ga", 0.3333, 0.6667, 0.2276], ["Ga", 0.3333, 0.1667, 0.2276], ["Ga", 0.5, 0.5, 0.2276], ["Ga", 0.6667, 0.8333, 0.2276], ["Ga", 0.5, 0.0, 0.2276], ["Ga", 0.6667, 0.3333, 0.2276], ["Ga", 0.8333, 0.6667, 0.2276], ["Ga", 0.8333, 0.1667, 0.2276], ["N", 0.1667, 0.6667, 0.2416], ["N", 0.3333, 1.0, 0.2416], ["N", 0.1667, 0.1667, 0.2416], ["N", 0.3333, 0.5, 0.2416], ["N", 0.5, 0.8333, 0.2416], ["N", 0.5, 0.3333, 0.2416], ["N", 0.6667, 0.6667, 0.2416], ["N", 0.8333, 1.0, 0.2416], ["N", 0.6667, 0.1667, 0.2416], ["N", 0.8333, 0.5, 0.2416], ["N", 0.0, 0.8333, 0.2416], ["N", 1.0, 0.3333, 0.2416], ["H", 0.3333, 1.0, 0.264], ["H", 0.1667, 0.1667, 0.264], ["H", 0.3333, 0.5, 0.264], ["H", 0.5, 0.8333, 0.264], ["H", 0.6667, 0.6667, 0.264], ["H", 0.6667, 0.1667, 0.264], ["H", 0.8333, 0.5, 0.264], ["H", 0.0, 0.8333, 0.264], ["H", 1.0, 0.3333, 0.264], ["Al", 0.5964, 0.7467, 0.7546], ["Al", 0.3105, 0.4405, 0.7971], ["O", 0.1947, 0.4763, 0.9125], ["O", 0.6354, 0.6436, 0.8576], ["Al", 0.8645, 0.6133, 0.7892], ["Al", 0.3002, 0.5737, 0.7231], ["O", 0.6319, 0.6299, 0.7354], ["O", 0.6967, 0.0483, 0.8019], ["O", 0.9484, 0.7961, 0.7913], ["Al", 0.3361, 0.7829, 0.7708], ["O", 0.2605, 0.2672, 0.9236], ["Al", 0.554, 0.9696, 0.8243], ["O", 0.9349, 0.5044, 0.8059], ["O", 0.6399, 0.3256, 0.7579], ["O", 0.928, 0.0292, 0.8167], ["O", 0.6155, 0.1295, 0.7052], ["Al", 0.3594, 0.0049, 0.8747], ["Al", 0.5006, 0.2372, 0.8466], ["Al", 0.5047, 0.4889, 0.8779], ["O", 0.4418, 0.6119, 0.6985], ["O", 0.8573, 0.18, 0.6575], ["O", 0.1548, 0.6812, 0.7664], ["O", 0.7919, 0.8727, 0.8931], ["Al", 0.321, 0.4514, 0.9376], ["Al", 0.1976, 0.4543, 0.8737], ["O", 0.6532, 0.8075, 0.6575], ["Al", 0.0721, 0.95, 0.7683], ["Al", 0.1627, 0.5912, 0.936], ["O", 0.3153, 0.0186, 0.6987], ["O", 0.0052, 0.5333, 0.9596], ["O", 0.7571, 0.0518, 0.8706], ["O", 0.8456, 0.8424, 0.7075], ["O", 0.8612, 0.2127, 0.9612], ["Al", 0.8012, 0.399, 0.7413], ["Al", 0.8451, 0.5421, 0.6722], ["Al", 0.2557, 0.2583, 0.7299], ["Al", 0.9071, 0.0577, 0.887], ["O", 0.3643, 0.1496, 0.9602], ["N", 0.6884, 0.9354, 0.7444], ["Al", 0.0152, 0.2163, 0.9466], ["O", 0.6312, 0.7804, 0.9587], ["Al", 0.7914, 0.975, 0.7874], ["Al", 0.7834, 0.4601, 0.8815], ["Al", 0.8053, 0.665, 0.7227], ["Al", 0.2924, 0.0057, 0.7369], ["O", 0.9524, 0.5629, 0.8632], ["O", 0.4101, 0.6879, 0.7529], ["O", 0.9765, 0.6795, 0.697], ["O", 0.513, 0.5575, 0.9128], ["Al", 0.8596, 0.9953, 0.7277], ["O", 0.0398, 0.0788, 0.9613], ["O", 0.1767, 0.8499, 0.6568], ["Al", 0.2246, 0.1867, 0.8878], ["Al", 0.5591, 0.3852, 0.7812], ["O", 0.6833, 0.5411, 0.8013], ["O", 0.4373, 0.5788, 0.8186], ["O", 0.0656, 0.1215, 0.8659], ["Al", 0.3743, 0.6932, 0.8333], ["Al", 0.175, 0.0094, 0.6735], ["O", 0.4092, 0.9461, 0.75], ["O", 0.396, 0.8258, 0.8065], ["N", 0.096, 0.6904, 0.9147], ["Al", 0.7708, 0.2706, 0.9376], ["O", 0.6751, 0.7827, 0.7911], ["N", 0.3302, 0.6548, 0.956], ["O", 0.1629, 0.3087, 0.6563], ["O", 0.3653, 0.9956, 0.9137], ["N", 0.2283, 0.6147, 0.8573], ["Al", 0.0193, 0.3699, 0.7201], ["Al", 0.6337, 0.8709, 0.8803], ["O", 0.152, 0.8977, 0.9583], ["O", 0.1925, 0.3848, 0.7291], ["O", 0.9497, 0.3799, 0.7549], ["O", 0.1652, 0.1521, 0.6964], ["Al", 0.568, 0.9831, 0.7297], ["O", 0.3183, 0.3885, 0.871], ["O", 0.5438, 0.8269, 0.8466], ["Al", 0.6242, 0.6206, 0.9444], ["N", 0.5208, 0.0782, 0.8517], ["O", 0.164, 0.3609, 0.9629], ["O", 0.7793, 0.318, 0.8588], ["O", 0.1397, 0.0145, 0.9096], ["O", 0.4695, 0.4594, 0.6573], ["Al", 0.3166, 0.3021, 0.6715], ["O", 0.4625, 0.2562, 0.8098], ["Al", 0.9988, 0.9104, 0.8226], ["O", 0.4037, 0.3499, 0.7071], ["O", 0.6386, 0.2653, 0.9607], ["Al", 0.1796, 0.8792, 0.9195], ["Al", 0.1426, 0.6778, 0.6746], ["Al", 0.9109, 0.5945, 0.932], ["Al", 0.4604, 0.0188, 0.6835], ["Al", 0.5404, 0.5189, 0.6997], ["O", 0.8572, 0.3675, 0.7048], ["O", 0.7897, 0.6277, 0.9571], ["O", 0.7293, 0.3602, 0.6555], ["O", 0.8268, 0.6793, 0.6517], ["O", 0.163, 0.0085, 0.8054], ["O", 0.344, 0.1574, 0.8675], ["N", 0.153, 0.5936, 0.7103], ["O", 0.0011, 0.5519, 0.6529], ["Al", 0.6791, 0.153, 0.8752], ["Al", 0.8295, 0.8271, 0.6685], ["O", 0.2064, 0.2685, 0.8114], ["O", 0.0374, 0.3368, 0.8474], ["O", 0.9209, 0.7969, 0.8498], ["O", 0.9409, 0.1669, 0.7098], ["O", 0.9416, 0.9998, 0.7608], ["Al", 0.2875, 0.1805, 0.7944], ["Al", 0.0512, 0.1946, 0.8324], ["O", 0.3221, 0.6994, 0.6547], ["O", 0.9589, 0.1892, 0.9115], ["N", 0.2494, 0.1262, 0.7554], ["O", 0.1944, 0.4959, 0.7933], ["Al", 0.061, 0.6809, 0.7323], ["Al", 0.0137, 0.1587, 0.6743], ["Al", 0.4808, 0.7519, 0.6748], ["O", 0.308, 0.1558, 0.6524], ["O", 0.6389, 0.1574, 0.9127], ["Al", 0.4911, 0.106, 0.9409], ["O", 0.4726, 0.8742, 0.698], ["O", 0.5194, 0.8409, 0.9073], ["O", 0.542, 0.0645, 0.6508], ["O", 0.8339, 0.4209, 0.9163], ["Al", 0.1964, 0.0978, 0.9442], ["O", 0.7067, 0.5316, 0.6961], ["O", 0.2039, 0.8626, 0.8674], ["Al", 0.9441, 0.4298, 0.841], ["Al", 0.1263, 0.6866, 0.8739], ["Al", 0.6219, 0.6506, 0.8184], ["O", 0.1187, 0.8645, 0.7403], ["Al", 0.8032, 0.7359, 0.8767], ["O", 0.8021, 0.6151, 0.901], ["Al", 0.0591, 0.5089, 0.7806], ["Al", 0.4924, 0.8132, 0.9438], ["N", 0.9918, 0.9896, 0.6571], ["O", 0.4728, 0.486, 0.9629], ["Al", 0.7491, 0.2354, 0.6779], ["N", 0.8787, 0.5894, 0.7494], ["O", 0.5055, 0.9708, 0.961], ["O", 0.4072, 0.3978, 0.7726], ["O", 0.5942, 0.3914, 0.8695]]}, "definitions": "The barrier for holes is the channel's valence edge less the insulator's, and that for electrons is the insulator's conduction edge less the channel's. By our own rule, the glass's valence edge passes over one filled level for every 20 anions, which in oxides usually puts it 0.2 to 0.7 eV under the highest, and with nitrogen can put it further. Its conduction edge passes over up to as many empty levels that are spread over fewer than ten atoms.", "run_times": ["r²SCAN and HSE06 on the channel's crystal (4 atoms): 11 s on 16 vCPUs (Intel Xeon).", "melt, quench and vibrations of the glass with PET-MAD, 6 runs (124 atoms): 1,336 to 3,092 s each on 4 vCPUs (AMD EPYC, Intel Xeon).", "r²SCAN relaxation of the glass in the DFT code, 6 runs (124 atoms): 96 to 401 s each on 16 vCPUs (AMD EPYC, Intel Xeon).", "levels of the glass in the DFT code, once with HSE06 and twice with dielectric-dependent PBE0, 6 runs (124 atoms): 102 to 258 s each on 16 vCPUs (AMD EPYC, Intel Xeon).", "melt and quench of the insulator on the channel with PET-MAD, 10 runs (310 atoms): 730 to 1,900 s each on 16 vCPUs (AMD EPYC, Intel Xeon).", "r²SCAN relaxation of the stack in the DFT code, 10 runs (400 atoms): 279 to 540 s each on 16 vCPUs (AMD EPYC, Intel Xeon)."]}